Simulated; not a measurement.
{"formula": "ZrSnO3", "space_group": "R-3", "property": "Mössbauer parameters", "of": {"nucleus": "119Sn"}, "method": {"name": "r²SCAN+rVV10", "program": "dft", "known_error": "In our tests its isomer shifts missed 27 measured ones by 0.12 mm/s on average, and its splittings were typically a quarter off, and too large for tin(II)."}, "notes": ["The parameters are for atoms at rest. Velocities are for the γ ray of 23.87 keV. The splitting has the sign of eQVzz, for the excited level's tabulated quadrupole moment Q of −132 mb (Stone, IAEA, INDC(NDS)-0833, 2021).", "The isomer shift is against CaSnO₃ or SnO₂, from the density at the nucleus by a straight line that is fitted to the measured shifts of 27 sites. How well it ranks similar crystals hasn't been tested.", "Spin–orbit coupling is left out, which can move the gradients at and beside Sn. In our tests it moved some heavy elements' by next to nothing, and Bi's in Bi₂Se₃ by over half.", "The remaining notes are on the crystal's structure and ground state.", "The gap in r²SCAN+rVV10 is typically 20 to 30% too narrow, by our tests."], "values": {"sites": {"Sn": {"isomer_shift_mm_per_s": 3.01, "quadrupole_splitting_mm_per_s": 1.52, "Vzz_1e21_V_per_m2": -18.3, "asymmetry": 0, "Vzz_axis": "along c"}}}, "structure": {"cell": {"a": 5.425, "c": 20.283}, "sites": [["Zr", "6c", 0, 0, 0.1677], ["Sn", "6c", 0, 0, 0.392], ["O", "18f", 0.0017, 0.3425, 0.5542]], "relaxed_in": "r²SCAN+rVV10", "starting_structure": "a calculated one from the Alexandria database"}, "ground_state": {"method": "r²SCAN+rVV10", "program": "dft", "energy_above_hull_meV_per_atom": 165, "magnetic_order": "none"}, "notes_on_the_results": {"notes": ["By Löwdin's projections, Sn's valence shell holds 1.69 s and 1.38 p electrons, of which the p orbital along the axis of Vzz holds 0.63 electrons, and the two across it 0.37 each on average. These counts move charge from anions to cations, so they compare only between sites with like neighbours, and to about 0.03 electron. In our tests such counts followed large changes of a gradient, but not always those of about 10%. In a few test crystals an s electron was worth about +3.6 mm/s of shift, and a p electron −0.4."]}, "run_times": {"this_property": ["r²SCAN+rVV10 single point with electric field gradients (10 atoms, 245 k-points): 14 s on 4 vCPUs (AMD EPYC).", "r²SCAN+rVV10 single point (10 atoms, 245 k-points): 17 s on 4 vCPUs (AMD EPYC).", "Together these used 2.1 vCPU-minutes."]}}